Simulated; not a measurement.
{"formula": "LaPuN2I", "space_group": "P2_1/m", "property": "effective masses", "method": {"name": "r²SCAN without spin–orbit coupling or phonons, as the bare bands' conductivity masses, averaged over each edge's carriers at 300 K", "program": "The DFT code and BoltzTraP2 26.3.1"}, "notes": ["A carrier's mass is the harmonic mean over directions.", "The distance to the next band is the least at one k-point, among the states within 0.1 eV of the edge.", "The masses are averaged over magnetic domains.", "The moments are held in their order, which a real crystal may have lost at 300 K. Another order, even of nearly the same energy, can halve or double a heavy mass.", "Values are capped at 50 mₑ. A heavier mass is only rough, and the interpolation's noise can make it far too light.", "The magnetic cell is 4 times as large as the crystal's primitive cell. That folds the bands, so the next band can be the same one, brought from another wavevector.", "In reality an actinide's 5f bands are much changed by spin–orbit coupling and by correlation, which are left out, so the figures for any edge that is made of them are only a rough guide.", "The remaining notes are on the crystal's structure and ground state.", "A partly filled 5f shell has several states in r²SCAN, and a calculation can end in one that is up to 0.1 eV per atom above the lowest, with another gap and another ranking of the magnetic orders.", "r²SCAN puts the filled 5f levels of plutonium too high and the empty ones too low, so the real gap may be much wider than r²SCAN's, as it was by 1.5 to 2 eV in our tests of three dioxides.", "r²SCAN can choose the wrong magnetic order, or give one to a crystal that really has none."], "caution": "Some of these results are doubtful; see the notes after them.", "values": {"electron_mass_mₑ": "over 50", "electron_masses_by_direction_mₑ": {"along [10−1]": 25, "along b": "over 50", "at 6° from [101]": "over 50"}, "electron_density_of_states_mass_mₑ": 16, "effective_density_of_conduction_states_at_300_K_per_cm3": 1.5e+21, "distance_to_the_next_conduction_band_of_its_spin_eV": 0.0, "hole_mass_mₑ": 38, "hole_masses_by_direction_mₑ": {"along b": 20, "at 3° from c": 40, "at 3° from the normal to the bc plane": "over 50"}, "hole_density_of_states_mass_mₑ": 13, "effective_density_of_valence_states_at_300_K_per_cm3": 1.1e+21, "distance_to_the_next_valence_band_of_its_spin_eV": 0.04}, "structure": {"cell": {"a": 7.492, "b": 4.216, "c": 8.073, "beta": 106.62}, "sites": [["La", "2e", 0.1587, 0.25, 0.4203], ["Pu", "2e", 0.1348, 0.25, 0.9107], ["N", "2e", 0.9787, 0.25, 0.1048], ["N", "2e", 0.9948, 0.25, 0.6387], ["I", "2e", 0.5388, 0.25, 0.2469]], "relaxed_in": "r²SCAN", "starting_structure": "a calculated one from the Alexandria database"}, "ground_state": {"method": "r²SCAN", "program": "dft", "energy_above_hull_meV_per_atom": 0, "magnetic_order": "antiferromagnetic"}, "notes_on_the_results": {"notes": ["Electrons: 24.8 mₑ along [10−1], 77 along b and 210 at 6° from [101], with a harmonic mean of 52. Their density-of-states mass, with all bands and valleys, is 15.6 mₑ. At the edge's own wavevector, the next band of its spin lies 0.02 eV higher. Among the states within 0.1 eV of the edge, that vertical distance falls to zero.", "Holes: 19.5 mₑ along b, 40.1 at 3° from c and 350 at 3° from the normal to the bc plane, with a harmonic mean of 37.9. Their density-of-states mass, with all bands and valleys, is 12.5 mₑ. At the edge's own wavevector, the next band of its spin lies 0.11 eV lower. Among the states within 0.1 eV of the edge, that vertical distance falls to about 0.04 eV.", "The gap of these bands, 0.78 eV, is well under HSE06's, 1.97, so their edges may be other states than the real ones, or have other shapes.", "The remaining notes are on the crystal's structure and ground state.", "The ground state's moments on plutonium are the spins alone, without the orbital moments that spin–orbit coupling brings. The real moments on plutonium, and their order, may be quite different, or they may vanish.", "In its magnetic order, a distortion strains the crystal by up to 0.4% and shifts atoms by up to 0.03 Å, which is averaged out in the structure that is given.", "The ground state's band edges weren't searched for again with spin–orbit coupling, so its gap with that may be too wide."], "on_the_method": {"known_error": "We have no test on magnets or on bands as narrow as its electrons' and holes', whose masses depend strongly on the functional, and whose real carriers often hop as small polarons."}}, "run_times": {"this_property": ["r²SCAN single point with band energies, 6 runs (40 atoms, 60 k-points, spin-polarised): from 14 min (bands at 160 k-points) to 54 min (bands at 93 k-points) on 16 vCPUs, summing to 2.9 h.", "BoltzTraP2, band interpolation and Boltzmann transport (40 atoms, 30 bands, 92 irreducible k-points): 8 s on 4 vCPUs (Intel Xeon).", "Together these used 46 vCPU-hours."]}}